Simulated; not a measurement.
{"formula": "LaInGe", "space_group": "P3m1", "property": "optical response and colour of a metal", "method": {"name": "r²SCAN", "program": "dft", "known_error": "In our tests on 21 metals, its reflectance near 633 nm missed the measured one by 4 percentage points in the median, but by 19 to 28 in copper, TiN and AuAl₂, and in an earlier test by 38 in VN."}, "notes": ["The spectrum is that of independent particles, without local fields or spin–orbit coupling. The free electrons' damping isn't calculated, but taken as 0.1 eV. The transitions between bands are smeared by 0.1 eV, and their lifetimes, which would smooth peaks and dips, are left out.", "A reflectance is a flat surface's at normal incidence, and the colour is that of its mirror reflection in daylight. They and ε are means over polarisations. The film is free-standing and has that mean ε, and the sunlight is AM1.5G. The sphere is far smaller than the wavelength, and a value for a range is a mean over photon energy.", "r²SCAN misplaces the f levels of La, so the transitions from or to them are unreliable.", "The lowest plasmon is taken as the first energy at which ε₁ rises through zero with an ε₂ under 2, or under 5 if that zero is sharp. The strongest peak of energy loss can lie far higher. Over 8 eV ε₁ often grazes zero, so the plasmon can be many eV wide, and another zero could have counted. Its energy hasn't been tested against measurement."], "structure": {"cell": {"a": 4.43, "c": 4.815}, "sites": [["La", "1a", 0, 0, 0], ["In", "1b", "1/3", "2/3", 0.4332], ["Ge", "1c", "2/3", "1/3", 0.6355]], "relaxed_in": "r²SCAN", "starting_structure": "a calculated one from the Alexandria database"}, "values": {"unscreened_plasma_energy_of_free_electrons_eV": 1.91, "least_unscreened_plasma_energy_over_polarisations_eV": 1.73, "polarisation_of_plasmon_and_onset": "across c", "lowest_plasmon_eV": 12.18, "interband_onset_eV": null, "reflectance_percent": {"450 nm": 51, "550 nm": 49, "633 nm": 47, "650 nm": 47}, "permittivity_at_633_nm": {"ε1": 11, "ε2": 18}, "interband_ε2": {"0.5 eV": 45, "0.75 eV": 29, "1 eV": 22, "1.25 eV": 21, "1.5 eV": 19, "2 eV": 19, "3 eV": 19, "5 eV": 8.1}, "colour_CIELAB": {"L*": 75, "a*": 0, "b*": -1, "C*": 1}, "sunlight_absorbed_by_an_opaque_piece_percent": 50, "daylight_through_a_10_nm_film_percent": 22, "width_of_hyperbolic_range_eV": 0.0, "absorption_of_a_small_sphere_in_water_um2_per_um3": {"400 to 700 nm": 11, "700 to 1350 nm": 4.9}, "mean_interband_ε2_from_800_to_2500_nm": 26}, "ground_state": {"method": "r²SCAN", "program": "dft", "energy_above_hull_meV_per_atom": 19, "magnetic_order": "none"}, "notes_on_the_results": {"notes": ["The free electrons' plasma energy is 1.91 eV (2.0 across c and 1.7 along c). The plasmon is given for light polarised across c, where the crystal conducts best. That polarisation's ε₁ first rises through zero at 0.21 eV, but with an ε₂ of 51 that is too damped to count as a plasmon. The lowest zero that is sharp, or has little loss, is the plasmon at 12.18 eV.", "Up to 8 eV, the mean ε₂ of the transitions between bands has a local peak of 46 at 0.5 eV. For light polarised across c, the ε₂ of the transitions between bands is already over 1 at 0.3 eV, the lowest energy that is looked at, so no onset is given. A clear window, in which it stays under 1 just above the plasmon, is looked for only where the plasmon lies under 5 eV.", "At 633 nm, depending on the polarisation, it reflects 49% across c and 43% along c, a contrast of 6 points.", "The absorption of a small sphere of it in water has no strong, clear peak between 0.5 and 5 eV, but rises to 66 μm² per μm³ by 5 eV. The sphere's plasmon needs ε₁ near −3.5 and a small ε₂.", "From 3.03 eV to 3.65 eV, ε₁ is negative for one polarisation and positive for another. But to count as hyperbolic it has to be larger in size than ε₂ in both, and no such range is 0.05 eV wide. Within that stretch it comes nearest at 3.40 eV, where ε is −4.5 + 17i across c and 4.5 + 17i along c."]}, "run_times": {"this_property": ["r²SCAN single point with independent-particle optics (3 atoms, 900 k-points, 56 bands, k·p interpolation between the k-points): 53 s on 4 vCPUs (Intel Xeon)."]}}